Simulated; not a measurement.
{"formula": "RuPd3As2", "space_group": "Ibam", "property": "orbital make-up of the electronic states", "method": {"name": "r²SCAN, with Löwdin's projections of the states", "program": "our DFT code", "known_error": "In our tests on 61 crystals, our DFT code and VASP agreed within 0.05 eV on a centre and 1 point on a share nine times in ten, but another choice of orbitals often changes a share by 10 to 60% of itself, and typically moves a centre by 0.1 eV, or by 0.3 for an early metal's d and 0.7 for a metal's p."}, "notes": ["Our DFT code projects the states on free atoms' orbitals, made orthogonal by Löwdin's method, and our own script averages over energy, so counts and shares are approximate.", "A shell's centre is the mean energy of the middle 80% of its filled states, over all its element's atoms, and its marks are the means around their 10% and 90% points. Its count includes its share of the bonds, so a formally empty shell has one too.", "Energies are from the Fermi level, and states are counted down to −12 eV, or −17 for As 4s and As 4p. A shell may have gaps between its marks, so its centre is a mean and needn't be a level. Weight in a distant band can pull a mark far out, and the centre too.", "Densities of states are of both spins, and are converged to about 5%, except beside narrow peaks and in dips. Those at the Fermi level are averaged over about 0.1 eV, so beside a steep edge they take in its tail.", "The rest of the states lies in shells that aren't named, such as most elements' outer s, or in no orbital, as between the atoms. Most metals' empty p shells aren't projected on, so their neighbours' counts and shares take in part of that weight."], "values": {"filled_shells": {"Ru 4d": {"electrons_per_atom": 7.3, "centre_eV": -2.76, "lower_mark_eV": -5.7, "upper_mark_eV": -0.8}, "Pd 4d": {"electrons_per_atom": 9.2, "centre_eV": -3.02, "lower_mark_eV": -5.3, "upper_mark_eV": -1.3}, "As 4s": {"electrons_per_atom": 1.6, "centre_eV": -12.14, "lower_mark_eV": -12.9, "upper_mark_eV": -5.7}, "As 4p": {"electrons_per_atom": 3.4, "centre_eV": -4.85, "lower_mark_eV": -6.5, "upper_mark_eV": -1.5}}, "states_at_the_fermi_level_per_eV_per_atom": 0.13, "mean_states_per_eV_per_atom_in_ranges_from_the_fermi_level": {"−1.5 to 0 eV": 0.77, "−0.3 to 0 eV": 0.18, "0 to 0.3 eV": 0.14, "0 to 1.5 eV": 0.42}, "shares_at_the_fermi_level_percent": {"Pd 4d": 37, "Ru 4d": 26, "As 4p": 24, "As 4s": 4, "the rest": 8}, "states_at_the_fermi_level_per_eV_per_atom_of_its_element": {"Ru 4d": 0.21, "Pd 4d": 0.1, "As 4s": 0.018, "As 4p": 0.098}}, "structure": {"cell": {"a": 5.508, "b": 12.372, "c": 5.598}, "sites": [["Ru", "4a", 0, 0, 0.25], ["Pd", "4b", 0.5, 0, 0.25], ["Pd", "8j", 0.2466, 0.1842, 0], ["As", "8j", 0.2243, 0.8778, 0]], "relaxed_in": "r²SCAN", "starting_structure": "a calculated one from the Alexandria database"}, "ground_state": {"method": "r²SCAN", "program": "our DFT code", "energy_above_hull_meV_per_atom": 0, "magnetic_order": "none"}, "notes_on_the_results": {"notes": ["Within 1.5 eV of the Fermi level the density of states, per eV and atom and averaged over about 0.1 eV, is highest (1.44) at −1.40 eV. Within 1.5 eV of the Fermi level it is lowest (0.13) at +0.05 eV."]}, "run_times": {"this_property": ["Our DFT code, r²SCAN single point with density of states (12 atoms, 7×7×7 k-mesh, 13×13×13 k-mesh for the density of states): 44 s on 16 vCPUs (AMD EPYC)."]}}